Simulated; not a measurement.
{"material": "amorphous Si₆₇B₃₃ oxide", "family": "silicate glasses and oxynitrides", "design": {"base": "Si", "second": "B", "second_percent": 33, "third": null, "third_percent": 0, "fourth": null, "fourth_percent": 0, "nitrogen": 0}, "nominal_atomic_percent": {"B": 11.64, "O": 64.73, "Si": 23.63}, "method": "One cell of this glass, which learned potentials quenched from the melt and DFT then relaxed. One cell's values scatter about the glass's. Springs kept the hot anions from pairing. So fast a quench leaves more disorder than a real glass has, and the composition may really crystallise or unmix. VASP then calculated the cells in r²SCAN+rVV10 at one k-point, without spin. A cell counts as relaxed if no force is over 0.15 eV/Å. A learned potential proposes how the ions follow a strain or a field, and directions in which it slides are pinned. That can leave one cell's modulus a fifth too high. The moduli are Voigt's averages, an upper bound. Neighbours are counted within 1.32 times the cation's usual distance to its three nearest anions, and their means are over the cations. The mean bond length averages each kind of bond's median. The formation energy is from the elements' crystals and molecules, whose runs had their own cutoff and k-meshes, with no correction. The electrons' responses are plain r²SCAN's. The spectrum is of independent electrons on a finer mesh, with the empty bands raised by HSE06's shift. Tauc's line is fitted where α is 30,000 to 200,000 per cm, and no gap is given where it ends well below the cells' lowest transitions. The index is at 633 nm, from ε∞ in a finite field, with that spectrum's dispersion.", "check_against_measurements": {"summary": "Against measurements on dense films and bulk glasses of oxides and oxynitrides, this method's mean error, and its root-mean-square error in a change, were: density 1% low and 5% (45 cases); Young's modulus 18% low and 21% (29 cases); index 1% high and 3% (34 cases); dielectric constant κ 3% low and 37% (76 cases); Tauc gap 13% low and 23% (31 cases, and 1 with no value). Over amorphous materials of all sorts, they were 1% high and 2% for 50 bond lengths, and 1% high and 13% for 53 coordination numbers. No formation energy or thermal conductivity was compared.", "properties": {"density": {"bar": "met", "least_change_taken_as_resolved": "12%"}, "Young's modulus": {"bar": "missed, with an error in a change of 21% (23% among films), against a bar of 11% and 64% for predicting no change", "least_change_taken_as_resolved": "26%"}, "refractive index": {"bar": "missed, with an error in a change of 4.1% among films, against a bar of 3.5% and 19% for predicting no change", "least_change_taken_as_resolved": "7%"}, "dielectric constant κ": {"bar": "missed, with an error in a change of 37% (45% among films), against a bar of 15% and 90% for predicting no change", "least_change_taken_as_resolved": "57%"}, "Tauc gap": {"bar": "missed, with an error in a change of 23%, against a bar of 9% and 39% for predicting no change", "least_change_taken_as_resolved": "26%"}, "mean bond length": {"bar": "missed, with an error in a change of 2.7% among films, against a bar of 2% and 22% for predicting no change", "least_change_taken_as_resolved": "4%"}, "mean coordination number": {"bar": "missed, with an error in a change of 13% (15% among films), against a bar of 10% and 69% for predicting no change", "least_change_taken_as_resolved": "17%"}}}, "caution": "Some of these results are doubtful; see the notes after them.", "atoms_in_the_cell": {"B": 12, "O": 66, "Si": 24}, "density_g_per_cm3": 2.007, "youngs_modulus_gpa": 43.679, "mean_coordination": 3.667, "mean_bond_length_angstrom": 1.553, "formation_energy_ev_per_atom": -2.797, "static_dielectric_constant": 3.402, "refractive_index": 1.439, "tauc_gap_ev": 8.136, "bulk_modulus_gpa": 24.806, "shear_modulus_gpa": 18.101, "electronic_dielectric_constant": 2.051, "hse06_gap_between_levels_at_gamma_ev": 7.37, "failures": [], "structure_from_the_learned_potential": {"cubic_cell_side_angstrom": 11.545, "positions_angstrom": {"B": [[0.794, 6.936, 10.595], [6.658, 5.994, 6.272], [8.606, 7.622, 6.082], [4.051, 3.363, 5.177], [9.056, 4.72, 9.5], [2.266, 4.25, 4.033], [6.796, 4.602, 8.326], [8.822, 4.208, 0.225], [4.91, 5.767, 4.523], [4.66, 3.744, 9.313], [1.27, 6.444, 4.763], [11.1, 2.716, 6.583]], "O": [[6.365, 2.65, 0.693], [10.982, 3.549, 3.091], [2.111, 7.527, 4.931], [1.987, 3.76, 0.169], [1.344, 3.766, 9.147], [3.81, 4.549, 9.998], [1.781, 6.061, 10.297], [7.846, 6.586, 6.491], [7.306, 1.1, 10.186], [0.792, 8.14, 9.942], [8.885, 4.558, 1.539], [1.638, 1.952, 2.129], [6.004, 4.042, 9.274], [11.382, 1.093, 0.518], [11.397, 6.58, 11.533], [8.716, 5.129, 10.779], [2.814, 3.128, 4.651], [5.547, 0.665, 7.677], [11.092, 2.13, 7.849], [9.304, 8.12, 0.175], [4.137, 6.496, 3.639], [2.908, 0.801, 7.4], [11.427, 4.064, 6.775], [9.807, 0.516, 9.921], [10.408, 10.58, 5.959], [8.025, 0.729, 1.145], [2.276, 4.398, 2.681], [1.821, 5.205, 4.87], [8.16, 4.645, 8.484], [8.887, 2.596, 3.58], [5.811, 1.95, 3.321], [6.206, 5.065, 7.173], [9.168, 7.728, 4.834], [5.895, 6.415, 5.217], [7.053, 11.153, 3.348], [10.83, 2.075, 5.433], [8.846, 2.884, 11.401], [7.381, 9.749, 1.124], [1.367, 10.926, 1.955], [0.061, 8.599, 6.41], [4.777, 4.427, 4.7], [8.915, 8.535, 7.048], [3.983, 2.653, 1.519], [1.759, 10.088, 8.352], [9.891, 10.53, 0.491], [10.072, 7.039, 2.375], [4.157, 2.623, 8.736], [1.538, 10.79, 5.775], [9.176, 5.269, 4.012], [0.499, 10.706, 10.51], [0.289, 9.491, 3.832], [10.665, 9.679, 8.602], [4.565, 2.557, 6.145], [7.109, 0.951, 5.594], [11.504, 6.573, 4.483], [2.595, 8.648, 2.693], [3.799, 9.971, 6.777], [10.376, 4.428, 9.286], [0.265, 8.657, 1.361], [8.097, 10.067, 10.18], [4.84, 11.465, 4.748], [11.037, 0.845, 3.149], [5.489, 0.283, 1.364], [8.046, 11.445, 7.921], [4.487, 8.868, 4.559], [6.341, 10.075, 6.302]], "Si": [[5.36, 1.894, 1.738], [3.353, 7.899, 3.94], [10.29, 9.359, 7.07], [8.639, 9.582, 0.09], [0.579, 9.613, 9.334], [2.47, 10.816, 7.108], [11.474, 3.657, 8.396], [8.316, 11.545, 9.514], [10.777, 11.508, 11.098], [10.473, 2.166, 3.873], [4.285, 1.653, 7.461], [2.215, 4.511, 10.303], [10.628, 7.612, 0.981], [0.578, 0.79, 1.929], [4.866, 10.051, 5.577], [6.967, 11.184, 1.741], [6.803, 0.001, 6.892], [10.0, 6.67, 3.938], [2.47, 3.205, 1.6], [0.26, 9.885, 5.38], [6.217, 0.675, 4.26], [1.16, 9.408, 2.465], [7.626, 1.855, 0.046], [9.403, 4.053, 2.978]]}}, "structure_relaxed_by_dft": {"cubic_cell_side_angstrom": 11.545, "positions_angstrom": {"B": [[0.796, 6.944, 10.584], [6.629, 6.011, 6.304], [8.588, 7.64, 6.059], [4.03, 3.35, 5.18], [9.089, 4.742, 9.522], [2.239, 4.245, 4.047], [6.812, 4.622, 8.367], [8.85, 4.19, 0.236], [4.883, 5.761, 4.535], [4.686, 3.74, 9.332], [1.262, 6.454, 4.772], [11.129, 2.688, 6.598]], "O": [[6.36, 2.655, 0.68], [11.014, 3.515, 3.124], [2.11, 7.537, 4.936], [1.991, 3.784, 0.166], [1.375, 3.78, 9.138], [3.829, 4.555, 10.0], [1.797, 6.081, 10.283], [7.818, 6.617, 6.488], [7.284, 1.079, 10.177], [0.773, 8.151, 9.937], [8.921, 4.492, 1.561], [1.654, 1.947, 2.101], [6.034, 4.03, 9.309], [11.357, 1.098, 0.529], [11.398, 6.575, 11.519], [8.777, 5.141, 10.813], [2.787, 3.119, 4.66], [5.549, 0.656, 7.667], [11.124, 2.122, 7.883], [9.295, 8.114, 0.176], [4.119, 6.489, 3.638], [2.91, 0.801, 7.421], [11.452, 4.045, 6.774], [9.792, 0.516, 9.917], [10.408, 10.611, 5.938], [8.013, 0.732, 1.138], [2.251, 4.401, 2.692], [1.803, 5.21, 4.88], [8.174, 4.691, 8.519], [8.915, 2.553, 3.61], [5.813, 1.958, 3.318], [6.197, 5.09, 7.225], [9.15, 7.714, 4.809], [5.844, 6.416, 5.256], [7.038, 11.147, 3.339], [10.865, 2.036, 5.456], [8.826, 2.88, 11.361], [7.364, 9.753, 1.109], [1.38, 10.917, 1.915], [0.047, 8.617, 6.387], [4.756, 4.417, 4.704], [8.897, 8.579, 7.006], [3.988, 2.695, 1.526], [1.75, 10.09, 8.345], [9.875, 10.529, 0.489], [10.072, 6.998, 2.362], [4.182, 2.622, 8.748], [1.54, 10.804, 5.77], [9.202, 5.236, 4.032], [0.486, 10.716, 10.504], [0.3, 9.509, 3.817], [10.654, 9.685, 8.584], [4.551, 2.547, 6.147], [7.113, 0.945, 5.584], [11.496, 6.594, 4.49], [2.584, 8.63, 2.675], [3.794, 9.973, 6.769], [10.403, 4.438, 9.279], [0.246, 8.649, 1.357], [8.099, 10.053, 10.164], [4.833, 11.475, 4.746], [11.081, 0.816, 3.165], [5.473, 0.3, 1.36], [8.047, 11.438, 7.91], [4.473, 8.878, 4.543], [6.337, 10.07, 6.289]], "Si": [[5.354, 1.914, 1.735], [3.346, 7.897, 3.929], [10.279, 9.387, 7.047], [8.627, 9.575, 0.085], [0.566, 9.621, 9.327], [2.467, 10.821, 7.107], [11.5, 3.662, 8.399], [8.306, 11.535, 9.506], [10.761, 11.512, 11.098], [10.503, 2.126, 3.898], [4.288, 1.653, 7.47], [2.233, 4.531, 10.3], [10.62, 7.593, 0.974], [0.593, 0.784, 1.918], [4.859, 10.053, 5.566], [6.95, 11.186, 1.73], [6.803, 11.541, 6.882], [9.997, 6.654, 3.932], [2.466, 3.224, 1.599], [0.259, 9.908, 5.362], [6.215, 0.678, 4.252], [1.158, 9.406, 2.442], [7.612, 1.85, 0.029], [9.432, 4.013, 3.007]]}}, "notes_on_the_results": {"known_limit": "Over the 6 cells of amorphous Si₆₇B₃₃ oxide, 4 of the 72 B atoms have only two neighbours. The learned potential's fast quench often leaves such atoms, so boron's coordination here, and the properties that depend on it, needn't be a real glass's."}, "run_times": ["melt and quench on the learned potential PET-MAD-S 1.6, 5 runs (102 atoms): 2,838 to 7,536 s each on 4 vCPUs (AMD EPYC, Intel Xeon).", "r²SCAN+rVV10 relaxation in VASP, 6 runs (102 atoms): 239 to 1,832 s each on 16 vCPUs (AMD EPYC, Intel Xeon).", "r²SCAN response to a field in VASP, 4 runs (102 atoms): 758 to 1,279 s each on 16 vCPUs (AMD EPYC, Intel Xeon).", "r²SCAN+rVV10 force constants in VASP, 4 runs (102 atoms): 414 to 1,774 s each on 16 vCPUs (AMD EPYC, Intel Xeon).", "r²SCAN+rVV10 elastic constants in VASP, 6 runs (102 atoms): 811 to 1,110 s each on 16 vCPUs (AMD EPYC, Intel Xeon).", "HSE06 levels in VASP, 4 runs (102 atoms): 129 to 156 s each on 16 vCPUs (AMD EPYC, Intel Xeon).", "r²SCAN optical spectrum in VASP, 4 runs (102 atoms): 443 to 654 s each on 16 vCPUs (AMD EPYC, Intel Xeon).", "melt and quench on the learned potential PET-MAD-S 1.6 (with VASP's single points, to correct its pressure) (102 atoms): 3,877 s on 4 vCPUs (Intel Xeon).", "r²SCAN response to a field in VASP (again, by damped steps, as the Born charges had missed their sum rule), 2 runs (102 atoms): 1,024 to 1,145 s each on 16 vCPUs (Intel Xeon)."]}